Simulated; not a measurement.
{"formula": "CuTi2O2(PO4)2", "space_group": "P2_1/c", "property": "magnetic ground state among collinear orders", "method": {"name": "r²SCAN", "program": "dft", "known_error": "On insulators without a U in our tests, it told rightly whether a magnet has a net moment or is an antiferromagnet in 124 of 135, missed measured ordered moments by 0.4 μB on average, and gave an order to 9 of 22 that really have none. Its competing phases and elements may have used one too. Put on one zero, their energies agreed within 0.13 meV per atom in nine of ten, but about one magnetic run in fifty ended in another state."}, "notes": ["The moments are spins alone, and a site's is that within a sphere whose radius is about 0.4 of its atom's shortest bond.", "A label such as O2 counts that element's sites, in the structure's order."], "caution": "Some of these results are doubtful; see the notes after them.", "structure": {"cell": {"a": 7.055, "b": 7.845, "c": 7.281, "beta": 119.11}, "sites": [["Cu", "2a", 0, 0, 0], ["Ti", "4e", 0.2626, 0.2184, 0.4644], ["P", "4e", 0.2502, 0.5977, 0.2521], ["O", "4e", 0.0565, 0.7122, 0.1221], ["O", "4e", 0.1843, 0.029, 0.8755], ["O", "4e", 0.2248, 0.1474, 0.2222], ["O", "4e", 0.3126, 0.0096, 0.6142], ["O", "4e", 0.4413, 0.7075, 0.4032]], "relaxed_in": "r²SCAN", "starting_structure": "a calculated one from the Materials Project"}, "values": {"magnetic_order": "ferromagnetic", "kind_of_order_is_decided_in_this_method": false, "net_moment_μB_per_formula_unit": 1.0, "magnetisation_T": 0.066, "site_moments_μB": {"Cu": 0.7, "O2": 0.05, "O3": 0.06}, "list_of_orders": [{"order": "spins opposed in half of the Cu–Cu pairs at 5.35 Å, all at 7.06 Å and half at 7.27 Å", "energy_meV_per_magnetic_atom": -0.7}, {"order": "spins opposed in half of the Cu–Cu pairs at 5.35 Å, none at 7.06 Å and all at 7.27 Å", "energy_meV_per_magnetic_atom": -0.7}, {"order": "parallel spins", "energy_meV_per_magnetic_atom": 0}, {"order": "spins opposed in none of the Cu–Cu pairs at 5.35 Å, all at 7.06 Å and half at 7.27 Å", "energy_meV_per_magnetic_atom": 0.0}, {"order": "spins opposed in all of the Cu–Cu pairs at 5.35 Å, all at 7.06 Å and half at 7.27 Å", "energy_meV_per_magnetic_atom": 0.2}]}, "ground_state": {"method": "r²SCAN", "program": "dft", "energy_above_hull_meV_per_atom": 0}, "notes_on_the_results": {"notes": ["By their coarse meshes of k-points, the list's energies can be several meV off.", "The lowest orders that were compared lie within 1 meV per magnetic atom of each other, so in this method the crystal would order only below about 10 K, if at all, unless other pairs of spins couple more strongly.", "The magnetic order is undecided, since the lowest states are too close to rank with confidence. One of them has opposed spins and no net moment, and the values are for another.", "No state is clearly lower than this one, of those found from nine collinear starts. The list's distances and energies, per Cu, are from rougher runs with fewer k-points, on the structure relaxed from parallel spins. With the full k-points, and relaxed only where that promised a gain, the best other state lies 0.7 meV per Cu lower. That is so slight that parallel spins are shown by convention. The best other state turns over less often than the simplest orders do, as with two layers up and two down. Against parallel spins, one of the simplest lies at 0.0 meV per Cu with the full k-points, and any that had only a rougher run may lie lower. The gap depends on the order: in r²SCAN and on the same k-points, another state, with opposed spins and no net moment, has a gap that is 0.16 eV wider. The list leaves out further states, from +0.1 up.", "Without a U, the gap in r²SCAN of a compound with moments on an open d shell can be several times too narrow."]}}